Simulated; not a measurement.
{"formula": "Ba12Ga7O", "space_group": "R-3", "property": "Bader charges", "method": {"name": "r²SCAN, with Bader's analysis of the density", "program": "our DFT code", "known_error": "In our tests on over 100 crystals, our DFT code's and VASP's mean charges of an element differed by 0.01 e in the median, and by about 0.3 e at most, in perchlorates, where our DFT code's match a calculation with all the electrons."}, "notes": ["Sites are numbered by element in the order of the structure's list, and are given only where an element's atoms differ by 0.05 e or more.", "A Bader charge is not an oxidation state: in a salt it's usually smaller, and in an alloy it also counts how the atoms share the space.", "Our own script averages the atoms' charges, and gives any maximum of the density on a bond between two like atoms of a non-metal or metalloid to those atoms.", "Electrons between the atoms, as in an electride, count as an atom's unless the density has a maximum there.", "The remaining notes are on the crystal's structure and ground state.", "r²SCAN can give a metal moments that are too large, or that the real one lacks, and can choose the wrong order."], "caution": "The crystal's structure or ground state is in some doubt; see the notes after the results.", "values": {"mean_charges_e": {"Ba": 1.02, "Ga": -1.43, "O": -1.49}, "charges_of_unlike_sites_e": {"Ba1": 1.09, "Ba2": 0.95, "Ga1": -1.98, "Ga2": -1.33}, "mean_basin_volumes_Å3": {"Ba": 36.0, "Ga": 44.6, "O": 17.5}, "electrons_outside_the_atoms_per_formula_unit": 0.77}, "structure": {"cell": {"a": 16.418, "c": 10.04}, "sites": [["Ba", "18f", 0.0224, 0.8753, 0.6631], ["Ba", "18f", 0.0292, 0.7695, 0.0634], ["Ga", "3a", 0, 0, 0], ["Ga", "18f", 0.0242, 0.5623, 0.0832], ["O", "3b", 0, 0, 0.5]], "relaxed_in": "r²SCAN", "starting_structure": "a calculated one from the Alexandria database"}, "ground_state": {"method": "r²SCAN", "program": "our DFT code", "energy_above_hull_meV_per_atom": 76, "magnetic_order": "ferromagnetic", "kind_of_order_is_decided_in_this_method": false}, "notes_on_the_results": {"notes": ["The density has maxima away from the nuclei, whose 0.77 electrons per formula unit belong to no atom.", "The basins leave out 2% of the cell, where the density is under 0.001 electrons per bohr³ or belongs to no atom.", "The remaining notes are on the crystal's structure and ground state.", "In its magnetic order, a distortion strains the crystal by up to 0.4% and shifts atoms by up to 0.08 Å, which is averaged out in the structure that is given."]}, "run_times": {"this_property": ["Our DFT code, r²SCAN single point with Bader charges (40 atoms, 75 k-points, spin-polarised): 58 min on 32 vCPUs (Intel Xeon)."]}}